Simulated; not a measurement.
{"fragment": "AlClI3", "formula": "AlClI3", "face": "η₂-CuAl(001)", "about": "Part of a network of reactions for the thermal atomic layer deposition of CuAl on itself. The slab was cut from the crystal at rev-vdW-DF2's lattice (a = 12.064, b = 4.085, c = 6.914 Å), and is 11.3 Å thick, with its lowest 70% of atoms held and Al and Cu outermost. That cell is monoclinic, with β = 124.9°. In rev-vdW-DF2 it had the lowest surface energy of 43 endings of 6 low-index faces that aren't polar, each in its smallest cell, at chemical potentials midway between those of the film's equilibria with its two neighbouring solids. In rev-vdW-DF2's tests of this slab with Cl, CO and an adatom, a finer k-mesh than the energies' moved an energy of adsorption by up to 0.02 eV (1.6%), a wider cell (where the site was the same) by 0.01 eV (1.1%), and more held layers by 0.05 eV (3.6%), where the percentages are of those energies' mean size. The film is taken to be this form of the crystal, though it may grow in another, or be amorphous.", "method": "Plane-wave PAW DFT. rev-vdW-DF2 made the structures and vibrations, from starts that learned potentials proposed, and r²SCAN+rVV10, optB88-vdW and RPBE are single points on those structures. optB88-vdW is close kin to rev-vdW-DF2, so their agreement shows little, and RPBE has no dispersion, so it binds large fragments too weakly. A star marks what is adsorbed. Each fragment is alone in its cell on a clean face, where a film that grows is crowded and rough. Energies are electronic, with no zero-point energy unless they say so. The slab is Al60Cu55, with its lowest 80 atoms held, in a cell of 1.23 nm² by 30 Å, with a dipole correction. Its k-mesh is 2×2 shifted for structures and 3×3 shifted for energies, which are extrapolated from a Gaussian smearing of 0.2 eV. Each energy had a search for lower electronic states. rev-vdW-DF2's also tested for a magnet, and the other methods have spin only where it found one. Free molecules and solids were relaxed in rev-vdW-DF2 too, in cells and meshes of their own, and each method has one cutoff for them and the slab. Atoms count as bonded within 1.22 times the sum of their covalent radii plus 0.1 Å, and hollows of different stacking aren't told apart. Wavenumbers are with the slab held still, so by the reduced mass the stretch of a bond to one of its atoms is too low, by up to about half where that atom is much the lighter.", "search": "The learned potential PET-MAD relaxed 112 starts, which were made by docking it at random sites. It then tried 96 changes to the lowest. Another learned potential relaxed 144 more starts. DFT relaxed 2 of the proposed structures.", "known_errors": ["Against 9 binding energies of H, O and small molecules on Ru, Rh and Ir, derived from measurements, the mean absolute error was 0.33 eV (29% of the mean size) in rev-vdW-DF2, 0.49 (43%) in r²SCAN+rVV10, 0.33 (29%) in optB88-vdW and 0.29 (25%) in RPBE. In rev-vdW-DF2, all of them were too strong. RPBE's error is mostly that of NH₃ and two alkanes, which it binds too weakly or not at all. In rev-vdW-DF2, 7 differences between them of over 0.2 eV (0.61 on average) were 25% off, and 100% had the right sign. So rev-vdW-DF2 missed our pass mark (0.2 eV and 25%, with differences under 50% off and 85% right in sign). Trends between faces are barely tested. No measured case had a halogen, a precursor or a large ligand, or was on Mo or a compound.", "In all 26 whole reactions that were checked against tabulated enthalpies (of metal halides, carbonyls and RuO₄), all four methods put the way from the gaseous precursor to the film too far uphill, by a mean 1.6 to 1.9 eV a molecule (47% to 57% of the mean size). Their spread doesn't show this error, and how it's shared among the steps is unknown.", "A random 75 early fragments were searched again, about three times as hard and from another seed. In rev-vdW-DF2 that found a state over 0.1 eV lower (3% of a mean formation energy) in 6 of them, by at most 0.8 eV. The larger ones among them had had about 50 to 65 starts on PET-MAD, where later ones have 112."], "first_starts_that_became_something_else_on_PET-MAD": {"AlClI2* + I*": 82, "AlClI* + 2 I*": 1, "AlI3* + Cl*": 1}, "formation_energy_eV": {"reaction": "Al(solid) + HCl(g) + 3 HI(g) → AlClI3* + 2 H2(g)", "rev-vdW-DF2": -6.97, "r²SCAN+rVV10": -7.22, "optB88-vdW": -7.38, "RPBE": -5.33, "range": "2.05 eV, 30% of their mean size (0.41 eV without RPBE)", "signs": "agree"}, "in_rev-vdW-DF2": {"bonded": "Al to 2 Al and 1 Cu; Cl to 1 Al; I to 1 Al (×3)", "bonds_to_the_slab_Å": {"Al1–Cu(s)": [2.33], "Al1–Al(s)": [3.08, 3.17], "Cl2–Al(s)": [2.31], "I3–Al(s)": [2.79], "I4–Al(s)": [2.7], "I5–Al(s)": [2.8]}, "own_bonds_Å": {"Al1–Cl2": 2.52, "Al1–I3": 2.81, "Al1–I4": 3.0, "Al1–I5": 2.8}, "bader_charge_e": -1.28, "bader_charges_e": {"Al1": 1.66, "Cl2": -0.86, "I3": -0.69, "I4": -0.69, "I5": -0.69}, "work_function_eV": {"clean": 4.09, "with_it": 4.58}, "d_band_centre_of_the_bonded_atoms_when_clean_eV": -3.45, "largest_move_of_a_slab_atom_Å": 0.31, "poses_and_their_eV_above_it_on_the_structures_mesh": [["Al to 2 Al and 1 Cu; Cl to 1 Al; I to 1 Al (×3)", 0.0], ["I to 1 Al (×2)", 0.78]], "structure_Å": "Al1 0.00 0.00 2.12; Cl2 -0.58 2.44 2.41; I3 2.60 0.72 2.88; I4 0.67 -2.86 2.73; I5 -2.62 -0.67 2.85; Cu(s) 0.03 -0.09 -0.21; Al(s) -0.97 2.17 0.15; Al(s) 2.49 0.12 0.16; Al(s) 1.01 -2.37 0.10; Al(s) -2.43 -0.32 0.08"}, "run_times": ["a search for a fragment's poses with the learned potential PET-MAD (120 atoms): 832 s on 16 vCPUs (Intel Xeon).", "relaxations with a learned potential, and not DFT (120 atoms): 27 s on one shared H100.", "rev-vdW-DF2 relaxation of a slab, 3 runs (115 to 120 atoms): 104 to 156 s each on 16 vCPUs (AMD EPYC, Intel Xeon).", "rev-vdW-DF2 single point on a slab, with a search for lower electronic states, 3 runs (115 to 120 atoms): 36 to 602 s each on 16 vCPUs (AMD EPYC).", "r²SCAN+rVV10 single point on a slab, with a search for lower electronic states, 2 runs (115 to 120 atoms): 228 to 320 s each on 16 vCPUs (AMD EPYC, Intel Xeon).", "optB88-vdW single point on a slab, with a search for lower electronic states, 2 runs (115 to 120 atoms): 104 to 135 s each on 16 vCPUs (AMD EPYC, Intel Xeon).", "RPBE single point on a slab, with a search for lower electronic states, 2 runs (115 to 120 atoms): 69 to 85 s each on 16 vCPUs (AMD EPYC, Intel Xeon).", "rev-vdW-DF2 force constants of an adsorbate by finite differences in the DFT code (120 atoms): 996 s on 16 vCPUs (Intel Xeon)."]}